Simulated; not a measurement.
{"formula": "NiCu", "space_group": "Cm", "property": "magnetocrystalline anisotropy and orbital moments", "method": {"name": "r²SCAN with spin–orbit coupling, in the projected form, by second variation, summed by tetrahedra, without the spins' canting", "program": "dft", "known_error": "On 20 ferromagnetic metals in our tests, given their measured structures and orders, it had the measured easy direction for 16 and the anisotropy constant within a factor of two for 10, but another order can reverse its sign. r²SCAN has no unique form for spins that can tilt. On 60 random magnets with small cells, in the DFT code but with smearing, older PAW data and coarser k-meshes, the spin–orbit part in its multicollinear form, which we trust less, differed from the projected form's by a median of 21%, and had the other sign for 6."}, "notes": ["The anisotropy is for 0 K, and includes the dipolar energy. We haven't tested the orbital moments against measurements.", "The remaining notes are on the crystal's structure and ground state.", "r²SCAN can give a metal moments that are too large, or that the real one lacks, and can choose the wrong order."], "caution": "The crystal's structure or ground state is in some doubt; see the notes after the results.", "structure": {"cell": {"a": 9.322, "b": 2.478, "c": 5.893, "beta": 105.48}, "sites": [["Ni", "2a", 0, 0, 0], ["Ni", "2a", 0.0546, 0, 0.6107], ["Ni", "2a", 0.3972, 0, 0.2777], ["Cu", "2a", 0.3348, 0, 0.6661], ["Cu", "2a", 0.6703, 0, 0.3323], ["Cu", "2a", 0.7232, 0, 0.9448]], "relaxed_in": "r²SCAN", "starting_structure": "a calculated one from the Alexandria database"}, "values": {"anisotropy_constant_MJ_per_m3": 0.87, "anisotropy_energy_meV_per_magnetic_atom": 0.12, "easy_axis": "b", "hard_axis": "[0.58 0 1]", "direction_is_clear_of_the_k_point_error": true, "orbital_moments_μB": {"spins along b": {"Ni1": 0.048, "Ni2": 0.045, "Ni3": 0.052}, "spins along [−0.72 0 1]": {"Ni1": 0.037, "Ni2": 0.046, "Ni3": 0.047}}}, "ground_state": {"method": "r²SCAN", "program": "dft", "energy_above_hull_meV_per_atom": 65, "magnetic_order": "antiferromagnetic", "kind_of_order_is_decided_in_this_method": false}, "notes_on_the_results": {"notes": ["In the calculated order, spins are parallel out to 3.50 Å, and opposed in all of the Ni1–Ni3 pairs at 3.63 Å and in all of the Ni2–Ni3 pairs at 4.17 Å. An element's sites are numbered as they come in the structure. The real crystal's pattern can be another.", "Spin–orbit coupling is added to the collinear state by second variation. In r²SCAN the spin moments within atomic spheres are Ni1 ±0.50, Ni2 ±0.48, Ni3 ±0.59 μB.", "The easiest direction is b. Spins along [−0.72 0 1] cost 0.119 meV per magnetic atom more, and along [0.58 0 1], the hardest, 0.130. The barrier between the first two is K = 0.87 MJ/m³, to within about 0.02 from the k-points and how they are summed.", "In meV per magnetic atom, the energy along [−0.72 0 1] less that along b is made of +0.114 from spin–orbit coupling in second variation with smearing, +0.002 from removing the smearing and +0.003 from the dipolar fields between the atoms (without a sample's shape). Half the change in each element's spin–orbit energy is Ni +0.112, Cu +0.000. That splits what two elements cause together equally between them, and would add up to the first part if second order were exact.", "Orbital moments are means over a site's atoms, projected on orthogonalised (Löwdin) atomic orbitals, in second variation, and positive where parallel to the atom's spin.", "The dipolar part is summed over the spin density of the run without spin–orbit coupling. It leaves out each atom's field on itself, taking an atom to be all the points that lie nearest to it.", "In its projected form, r²SCAN sees the spin density only along the direction that is being tested, so a tilt of the spins away from that direction has no exchange field. Symmetry lets the spins cant when they lie along some of these directions. The projected form leaves out the energy of that canting, which can exceed the whole anisotropy, and reverse its sign.", "The finest k-mesh has 2,400 points. The directions' energies are summed on it by tetrahedra, which have no smearing but converge more slowly with the k-mesh. The density, the spin and orbital moments and the elements' shares have a Gaussian smearing of 0.1 eV. The PAW data and the cutoff, of 528 eV, are the defaults of the DFT code.", "The remaining notes are on the crystal's structure and ground state.", "Another structure of this formula, one from the Materials Project in space group R-3m, lies 26 meV per atom below the crystal.", "The magnetic order is undecided, since the lowest states are too close to rank with confidence."]}, "run_times": {"this_property": ["r²SCAN single point (12 atoms, 300 k-points, spin-polarised): 29 s on 8 vCPUs (Intel Xeon).", "NumPy and SciPy, dipolar sum over the spin density: 2 s on 8 vCPUs (Intel Xeon).", "r²SCAN single point with force-theorem magnetic anisotropy, continued from the converged state (12 atoms, 300 k-points, 2,400-point k-mesh for the non-self-consistent bands, spin-polarised): 8.8 min on 8 vCPUs (Intel Xeon).", "Together these used 74 vCPU-minutes."]}}